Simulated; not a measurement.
{"series": "CHCHCHCHCHO* → CHCHCCHCHO* + H*, on the clean faces of conductors", "what_changes": "the face", "about": "These values are gathered from the members' own records, and the series may have further members that aren't given here. A pair of members is compared in the methods that have both. The methods disagree on it if two put it in opposite orders, each by more than any stated margin, and it's otherwise too close to tell if one is within that margin. Signs are counted likewise. A percentage is null where the mean size is within the margin. Agreement between methods doesn't show that they're right.", "quantities": [{"quantity": "the reaction's energy, in eV", "methods_and_checks": ["Plane-wave PAW DFT. rev-vdW-DF2 made the structures and vibrations, from starts that learned potentials proposed, and r²SCAN+rVV10, optB88-vdW and RPBE are single points on those structures. optB88-vdW is close kin to rev-vdW-DF2, so their agreement shows little, and RPBE has no dispersion, so it binds large fragments too weakly. A star marks what is adsorbed. Each fragment is alone in its cell on a clean face, where a film that grows is crowded and rough. Energies are electronic, with no zero-point energy unless they say so. Against 9 binding energies of H, O and small molecules on Ru, Rh and Ir, derived from measurements, the mean absolute error was 0.33 eV (29% of the mean size) in rev-vdW-DF2, 0.49 (43%) in r²SCAN+rVV10, 0.33 (29%) in optB88-vdW and 0.29 (25%) in RPBE. In rev-vdW-DF2, all of them were too strong. RPBE's error is mostly that of NH₃ and two alkanes, which it binds too weakly or not at all. In rev-vdW-DF2, 7 differences between them of over 0.2 eV (0.61 on average) were 25% off, and 100% had the right sign. So rev-vdW-DF2 missed our pass mark (0.2 eV and 25%, with differences under 50% off and 85% right in sign). Trends between faces are barely tested. No measured case had a halogen, a precursor or a large ligand, or was on Mo or a compound."], "members": [{"member": "Cu(111)", "rev-vdW-DF2": 0.44, "r²SCAN+rVV10": 0.33, "optB88-vdW": 0.48, "RPBE": 0.47}, {"member": "Ru(0001)", "rev-vdW-DF2": -0.32, "r²SCAN+rVV10": -0.37, "optB88-vdW": -0.23, "RPBE": -0.28}], "agreement": {"margin": 0.05, "all methods but RPBE": {"on_each_member's_sign": {"agree": 2, "disagree": 0}, "on_each_pair's_order": {"agree": 1, "disagree": 0}}, "all methods": {"on_each_member's_sign": {"agree": 2, "disagree": 0}, "on_each_pair's_order": {"agree": 1, "disagree": 0}}, "r²SCAN+rVV10 against rev-vdW-DF2": {"on_each_member's_sign": {"agree": 2, "disagree": 0}, "on_each_pair's_order": {"agree": 1, "disagree": 0}, "mean_difference": -0.08, "mean_absolute_difference_as_percent_of_the_mean_size": 21.1, "mean_absolute_difference_in_changes_between_members_as_percent_of_their_mean_size": 7.9}, "optB88-vdW against rev-vdW-DF2": {"on_each_member's_sign": {"agree": 2, "disagree": 0}, "on_each_pair's_order": {"agree": 1, "disagree": 0}, "mean_difference": 0.065, "mean_absolute_difference_as_percent_of_the_mean_size": 17.1, "mean_absolute_difference_in_changes_between_members_as_percent_of_their_mean_size": 6.6}, "RPBE against rev-vdW-DF2": {"on_each_member's_sign": {"agree": 2, "disagree": 0}, "on_each_pair's_order": {"agree": 1, "disagree": 0}, "mean_difference": 0.035, "mean_absolute_difference_as_percent_of_the_mean_size": 9.2, "mean_absolute_difference_in_changes_between_members_as_percent_of_their_mean_size": 1.3}}}, {"quantity": "the barrier, as the rise from the reactants to the highest of them, the top and the products, in eV", "methods_and_checks": ["Plane-wave PAW DFT. rev-vdW-DF2 made the structures and vibrations, from starts that learned potentials proposed, and r²SCAN+rVV10, optB88-vdW and RPBE are single points on those structures. optB88-vdW is close kin to rev-vdW-DF2, so their agreement shows little, and RPBE has no dispersion, so it binds large fragments too weakly. A star marks what is adsorbed. Each fragment is alone in its cell on a clean face, where a film that grows is crowded and rough. Energies are electronic, with no zero-point energy unless they say so. Against 15 barriers of small molecules on Ru, Rh, Ir and NiAl, derived from measurements (three are those of functionals that match molecular beams, one of them RPBE), the mean absolute error was 0.41 eV (46% of the mean size) in rev-vdW-DF2, 0.50 (55%) in r²SCAN+rVV10, 0.35 (39%) in optB88-vdW and 0.16 (18%) in RPBE. On average rev-vdW-DF2 put the 7 from the gas 0.56 eV (77%) too low, the 5 splittings on the surface 0.29 eV (31%) too low and the 3 recombinations 0.28 eV (22%) too high. In rev-vdW-DF2, 29 differences between them of over 0.2 eV (0.87 on average) were 58% off, and 86% had the right sign. So rev-vdW-DF2 missed our pass mark (0.2 eV and 25%, with differences under 50% off and 85% right in sign). RPBE met it. Trends between faces are barely tested. No measured case had a halogen, a precursor or a large ligand, or was on Mo or a silicide."], "members": [{"member": "Cu(111)", "rev-vdW-DF2": 1.12, "r²SCAN+rVV10": 1.19, "optB88-vdW": 1.15, "RPBE": 1.02}, {"member": "Ru(0001)", "rev-vdW-DF2": 0.26, "r²SCAN+rVV10": 0.21, "optB88-vdW": 0.38, "RPBE": 0.35}], "agreement": {"margin": 0.05, "all methods but RPBE": {"on_each_member's_sign": {"agree": 2, "disagree": 0}, "on_each_pair's_order": {"agree": 1, "disagree": 0}}, "all methods": {"on_each_member's_sign": {"agree": 2, "disagree": 0}, "on_each_pair's_order": {"agree": 1, "disagree": 0}}, "r²SCAN+rVV10 against rev-vdW-DF2": {"on_each_member's_sign": {"agree": 2, "disagree": 0}, "on_each_pair's_order": {"agree": 1, "disagree": 0}, "mean_difference": 0.01, "mean_absolute_difference_as_percent_of_the_mean_size": 8.7, "mean_absolute_difference_in_changes_between_members_as_percent_of_their_mean_size": 14.0}, "optB88-vdW against rev-vdW-DF2": {"on_each_member's_sign": {"agree": 2, "disagree": 0}, "on_each_pair's_order": {"agree": 1, "disagree": 0}, "mean_difference": 0.075, "mean_absolute_difference_as_percent_of_the_mean_size": 10.9, "mean_absolute_difference_in_changes_between_members_as_percent_of_their_mean_size": 10.5}, "RPBE against rev-vdW-DF2": {"on_each_member's_sign": {"agree": 2, "disagree": 0}, "on_each_pair's_order": {"agree": 1, "disagree": 0}, "mean_difference": -0.005, "mean_absolute_difference_as_percent_of_the_mean_size": 13.8, "mean_absolute_difference_in_changes_between_members_as_percent_of_their_mean_size": 22.1}}}]}